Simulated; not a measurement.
{"molecule": "Fe(CO)(NO)", "what": "How carbonyl(nitrosyl)iron ionises, takes up an electron and breaks into ions, in the gas", "formula": "CFeNO2", "ligands": {"CO": "carbonyl", "NO": "nitrosyl"}, "about": "Each species is calculated as one molecule in vacuum, in its lowest form found. Molecules are chosen to fill series, and some have never been made.", "series": ["The ions of M(CO)(NO), in the gas", "The ions of Fe(CO)L (L neutral), in the gas", "The ions of Fe(CO)ₙ(NO), in the gas", "The ions of Fe(CO)(NO)ₙ, in the gas", "Ions by the loss of CO from M(CO)(NO), in the gas", "Ions by the loss of CO from Fe(CO)L (L neutral), in the gas", "Ions by the loss of CO from Fe(CO)(NO)ₙ, in the gas", "Ions by the loss of NO from M(CO)(NO), in the gas", "Ions by the loss of L from Fe(CO)L (L neutral), in the gas", "Ions by the loss of NO from Fe(CO)ₙ(NO), in the gas"], "method": {"program": "PySCF 2.15.1, with density fitting. Our own code converges most of its orbitals, by direct minimisation, moves the atoms, and does some of its sums in a faster order.", "structures": "Relaxed in ωB97X-D3(BJ) and def2-TZVP (def2-SVP on C and H past 12 atoms), with core potentials beyond Kr, and with diffuse s and p functions for an anion. Differences of its forces gave the harmonic vibrations. Hirshfeld's charges and spins rest on spherical, spin-restricted Hartree–Fock atoms in their ground configurations, with fractional fillings.", "search": "A neutral's shapes, conformers and spins were searched with the learned potential OrbMol-v2, and then with DFT. Each ion was relaxed in its likely spins, first in def2-SVP, from the neutral's structure, from forms that the potential proposed and, with up to 8 atoms, from stretched and bent ones. It's the lowest form that any start reached, even if its bonds changed. Other isomers weren't searched for, and may lie lower.", "energies": "Differences of single points on those structures, with all electrons and scalar relativity (X2C), in x2c-TZVPPall with diffuse s, p and d functions (on H, x2c-TZVPall with a diffuse s). Each electronic state is the lowest found in ωB97X-D3(BJ), and the other methods start from it. Open shells are unrestricted, and so is a singlet where that was found to lower it. The main method is ωB97M-V, whose VV10 term is added after convergence, and B2GP-PLYP is a double hybrid. Each species has the spin that is lowest in ωB97M-V, unless all three other functionals put another lower. PBE0, and r²SCAN more so, tend to spread a hole or an extra electron too widely, which makes such ions too stable. An anion counts only if it holds its electron, in ωB97M-V and at its own structure, since the energy of one that doesn't depends on the basis.", "CCSD(T)": "On BHandHLYP's determinant of the same state, in x2c-QZVPPall with diffuse s to f functions (on H, x2c-TZVPPall with diffuse s and p). The empty orbitals are cut to the natural ones with fillings over about 10⁻⁴, and MP2 adds the rest. The valence is correlated, with the outer core of groups 1 to 12 and the filled d shell of groups 13 and 14. It isn't extrapolated to a complete basis.", "shared_terms": "Every method's value includes the same spin–orbit shift, from two-component X2C with Boettger's screening, in a split-valence basis, with 30% exact and 70% non-collinear Slater exchange, whose spin part is scaled where a transition metal's spin would otherwise change. In tests that scaling itself lowered a state by up to 0.14 eV (2% of an ionisation energy), and which states had it isn't recorded. The shift can also miss much of a degenerate level's lowering, which matters most in small radicals of heavy metals. Adiabatic values and thresholds are for 0 K, with the same unscaled zero-point energies. Vertical ones have none. An affinity is positive where the anion lies below the neutral.", "neutrals_whose_search_was_refined_in_PBE0-D3(BJ)_in_dft": ["CO", "NO"]}, "checks_against_measurements": ["On 24 measured vertical ionisation energies of transition metals' compounds (d⁰ and d¹⁰ halides and oxides, metallocenes and two carbonyls), ωB97M-V is off by a mean of 0.22 eV (2.3%), which passes the limit of 5% that was set beforehand, as do its trends. It had no case like this one, so this counts as unchecked.", "On 23 measured adiabatic ionisation energies of transition metals' compounds (small oxides, carbonyls, Cp compounds and three monofluorides), ωB97M-V is off by a mean of 0.22 eV (2.9%), which passes the limit of 5% that was set beforehand, as do its trends. It had no case like this one, so this counts as unchecked.", "On 36 measured adiabatic electron affinities of transition metals' compounds (mostly oxides and carbonyls, with only two halides), ωB97M-V is off by a mean of 0.20 eV (9.8%), which passes the limit of 12% that was set beforehand, as do its trends. It had no case like this one, so this counts as unchecked.", "On 14 measured vertical detachment energies (two thirds of them of metal halides' closed-shell anions), ωB97M-V is off by a mean of 0.13 eV (2.7%), but that is too few to judge. It gave no value for 1 more. Its mean signed error is -2.0%, and its largest is 0.22 eV. Its differences between related molecules are 17% off, and 5 of the 5 that are clearly not zero have the right sign. The other methods' mean errors are PBE0-D3(BJ) 11.1% on 14, r²SCAN-D4 15.0% on 14, B2GP-PLYP-D3(BJ) 5.4% on 14, CCSD(T) 1.2% on 14.", "On 16 measured thresholds of dissociative ionisation (of halomethanes, three hydrides and three carbonyls), ωB97M-V is off by a mean of 0.25 eV (2.1%), which passes the limit of 3% that was set beforehand, as do its trends. It had no case like this one, so this counts as unchecked.", "Vertical affinities and the other thresholds have no check of their own."], "check_of_the_search": "120 of these molecules, of up to 25 atoms, were drawn at random and calculated again from other starts, with twice the search. Of 63 main-group ones, 59 kept their ionisation energies and adiabatic affinity within 0.05 eV (about 0.5% of an ionisation energy), and in 1 a value changed by over 0.2 eV or only one search found the ion. Of 57 with a transition metal, 54 kept their ionisation energies and adiabatic affinity within 0.05 eV (about 0.5% of an ionisation energy), and in none a value changed by over 0.2 eV or only one search found the ion.", "check_in_a_second_code": "Psi4 1.11 repeated ωB97M-V's single points for 56 small molecules drawn at random, from its own first guess and with no search for the electronic state. Of 99 adiabatic ionisation energies and affinities, 88 agree within 0.02 eV (about 0.2% of an ionisation energy, or 1% of an affinity), and 9 differ by over 0.1 eV. In 8 of those Psi4's total energies are the higher, as they would be if it stopped in a higher state. The median difference is 0.3 meV. ", "doubts": ["Some of these results are doubtful; see the notes after them."], "ionisation": {"vertical_ionisation_energy": {"eV": {"ωB97M-V": 7.54, "PBE0-D3(BJ)": 7.61, "r²SCAN-D4": 7.75, "B2GP-PLYP-D3(BJ)": 7.47, "CCSD(T)": 7.48}, "agreement": "They agree on its sign, and span 0.28 eV (4% of ωB97M-V's).", "of_which_eV": {"spin–orbit": 0.0}}, "adiabatic_ionisation_energy": {"eV": {"ωB97M-V": 7.12, "PBE0-D3(BJ)": 7.27, "r²SCAN-D4": 7.57, "B2GP-PLYP-D3(BJ)": 7.09, "CCSD(T)": 7.2}, "agreement": "They agree on its sign, and span 0.48 eV (7% of ωB97M-V's).", "of_which_eV": {"zero-point": -0.01, "spin–orbit": 0.0}}, "the_ion's_relaxation_from_the_neutral's_structure_in_ωB97M-V_eV": -0.41, "the_orbital_that_is_emptied_in_ωB97M-V": {"percent_on": {"Fe 3d": 70, "O 2p": 11, "N 2p": 10, "C 2p": 8}, "rms_radius_Å": 1.4, "without_that_electron_it_is_a": "triplet"}}, "attachment": {"vertical_electron_affinity": {"eV": {"ωB97M-V": 0.94, "PBE0-D3(BJ)": 0.96, "r²SCAN-D4": 1.01, "B2GP-PLYP-D3(BJ)": 0.94, "CCSD(T)": 1.05}, "agreement": "They agree on its sign, and span 0.11 eV (12% of ωB97M-V's).", "of_which_eV": {"spin–orbit": 0.0}}, "adiabatic_electron_affinity": {"eV": {"ωB97M-V": 1.23, "PBE0-D3(BJ)": 1.23, "r²SCAN-D4": 1.05, "B2GP-PLYP-D3(BJ)": 1.56, "CCSD(T)": 1.32}, "agreement": "They agree on its sign, and span 0.51 eV (41% of ωB97M-V's).", "of_which_eV": {"zero-point": 0.02, "spin–orbit": 0.0}}, "anion's_vertical_detachment_energy": {"eV": {"ωB97M-V": 1.77, "PBE0-D3(BJ)": 1.72, "r²SCAN-D4": 1.69, "B2GP-PLYP-D3(BJ)": 2.1, "CCSD(T)": 2.08}, "agreement": "They agree on its sign, and span 0.41 eV (23% of ωB97M-V's).", "of_which_eV": {"spin–orbit": 0.0}}, "the_ion's_relaxation_from_the_neutral's_structure_in_ωB97M-V_eV": -0.27, "the_extra_electron's_orbital_in_the_relaxed_anion_in_ωB97M-V": {"percent_on": {"Fe 3d": 39, "C 2p": 28, "O 2p": 18, "N 2p": 8, "beyond the free atoms' filled and partly filled shells": 6}, "rms_radius_Å": 1.7, "note": "One of the two states is a broken-symmetry singlet, which can make this orbital too local.", "without_that_electron_it_is_a": "doublet"}}, "breaking": {"a_threshold_is": "The least energy that an electron has to bring, for two parts at rest in their lowest forms. An ion can appear later than that, since no barrier or rate of breaking is calculated, and attachment happens only at the molecule's resonances, which aren't calculated either. A negative threshold means that the step gives out energy. To break a bond into neutrals or an ion pair, an electron usually has to excite the molecule first, which can take several eV more than the energy given. Only the breaks that are listed were calculated, and another, such as one within a ligand or the loss of H2 or HX, may need less.", "breaks": [{"parts": [{"species": "Fe(NO)", "name": "nitrosyliron", "spins": {"Fe(NO)": "quartet", "Fe(NO)⁺": "triplet", "Fe(NO)⁻": "triplet"}, "in_ωB97M-V_eV": {"adiabatic ionisation energy": 7.07, "adiabatic electron affinity": 1.44}}, {"species": "CO", "name": "carbon monoxide", "spins": {"CO": "singlet", "CO⁺": "doublet"}, "in_ωB97M-V_eV": {"adiabatic ionisation energy": 14.21}, "notes": ["No form of CO⁻ was found that holds its electron and lies less than 1 eV above CO, in ωB97X-D3(BJ) and without zero-point energy."]}], "thresholds": [{"bond dissociation energy at 0 K": "Fe(CO)(NO) → Fe(NO) + CO", "eV": {"ωB97M-V": 1.4, "PBE0-D3(BJ)": 1.52, "r²SCAN-D4": 2.03, "B2GP-PLYP-D3(BJ)": 1.2, "CCSD(T)": 1.55}, "agreement": "They agree on its sign, and span 0.83 eV (59% of ωB97M-V's).", "of_which_eV": {"zero-point": -0.09, "spin–orbit": 0.0}}, {"dissociative ionisation": "e⁻ + Fe(CO)(NO) → Fe(NO)⁺ + CO + 2 e⁻", "eV": {"ωB97M-V": 8.47, "PBE0-D3(BJ)": 8.76, "r²SCAN-D4": 9.2, "B2GP-PLYP-D3(BJ)": 8.46, "CCSD(T)": 8.59}, "agreement": "They agree on its sign, and span 0.74 eV (9% of ωB97M-V's).", "of_which_eV": {"zero-point": -0.07, "spin–orbit": 0.0}, "dissociation_energy_of_Fe(CO)(NO)⁺_into_these_in_ωB97M-V_eV": 1.36}, {"dissociative ionisation": "e⁻ + Fe(CO)(NO) → Fe(NO) + CO⁺ + 2 e⁻", "eV": {"ωB97M-V": 15.61, "PBE0-D3(BJ)": 15.49, "r²SCAN-D4": 15.86, "B2GP-PLYP-D3(BJ)": 15.22, "CCSD(T)": 15.55}, "agreement": "They agree on its sign, and span 0.64 eV (4% of ωB97M-V's).", "of_which_eV": {"zero-point": -0.08, "spin–orbit": 0.0}, "dissociation_energy_of_Fe(CO)(NO)⁺_into_these_in_ωB97M-V_eV": 8.5}, {"dissociative attachment": "e⁻ + Fe(CO)(NO) → Fe(NO)⁻ + CO", "eV": {"ωB97M-V": -0.04, "PBE0-D3(BJ)": 0.29, "r²SCAN-D4": 0.74, "B2GP-PLYP-D3(BJ)": -0.12, "CCSD(T)": 0.1}, "agreement": "They disagree on its sign, and span 0.86 eV.", "of_which_eV": {"zero-point": -0.11, "spin–orbit": 0.0}, "dissociation_energy_of_Fe(CO)(NO)⁻_into_these_in_ωB97M-V_eV": 1.19}, {"ion pair": "e⁻ + Fe(CO)(NO) → Fe(NO)⁻ + CO⁺ + e⁻", "eV": {"ωB97M-V": 14.18, "PBE0-D3(BJ)": 14.26, "r²SCAN-D4": 14.57, "B2GP-PLYP-D3(BJ)": 13.9, "CCSD(T)": 14.1}, "agreement": "They agree on its sign, and span 0.67 eV (5% of ωB97M-V's).", "of_which_eV": {"zero-point": -0.1, "spin–orbit": 0.0}}]}, {"parts": [{"species": "Fe(CO)", "name": "carbonyliron", "spins": {"Fe(CO)": "quintet", "Fe(CO)⁺": "quartet", "Fe(CO)⁻": "quartet"}, "in_ωB97M-V_eV": {"adiabatic ionisation energy": 6.3, "adiabatic electron affinity": 0.97}}, {"species": "NO", "name": "nitric oxide", "spins": {"NO": "doublet", "NO⁺": "singlet", "NO⁻": "triplet"}, "in_ωB97M-V_eV": {"adiabatic ionisation energy": 9.35, "adiabatic electron affinity": 0.11}}], "thresholds": [{"bond dissociation energy at 0 K": "Fe(CO)(NO) → Fe(CO) + NO", "eV": {"ωB97M-V": 2.29, "PBE0-D3(BJ)": 2.31, "r²SCAN-D4": 2.8, "B2GP-PLYP-D3(BJ)": 1.51, "CCSD(T)": 2.31}, "agreement": "They agree on its sign, and span 1.29 eV (56% of ωB97M-V's).", "of_which_eV": {"zero-point": -0.08, "spin–orbit": 0.0}}, {"dissociative ionisation": "e⁻ + Fe(CO)(NO) → Fe(CO)⁺ + NO + 2 e⁻", "eV": {"ωB97M-V": 8.59, "PBE0-D3(BJ)": 9.02, "r²SCAN-D4": 9.85, "B2GP-PLYP-D3(BJ)": 8.12, "CCSD(T)": 9.01}, "agreement": "They agree on its sign, and span 1.73 eV (20% of ωB97M-V's).", "of_which_eV": {"zero-point": -0.06, "spin–orbit": 0.0}, "dissociation_energy_of_Fe(CO)(NO)⁺_into_these_in_ωB97M-V_eV": 1.47}, {"dissociative ionisation": "e⁻ + Fe(CO)(NO) → Fe(CO) + NO⁺ + 2 e⁻", "eV": {"ωB97M-V": 11.64, "PBE0-D3(BJ)": 11.89, "r²SCAN-D4": 12.38, "B2GP-PLYP-D3(BJ)": 10.85, "CCSD(T)": 11.52}, "agreement": "They agree on its sign, and span 1.53 eV (13% of ωB97M-V's).", "of_which_eV": {"zero-point": -0.05, "spin–orbit": 0.0}, "dissociation_energy_of_Fe(CO)(NO)⁺_into_these_in_ωB97M-V_eV": 4.52}, {"dissociative attachment": "e⁻ + Fe(CO)(NO) → Fe(CO)⁻ + NO", "eV": {"ωB97M-V": 1.32, "PBE0-D3(BJ)": 1.48, "r²SCAN-D4": 1.9, "B2GP-PLYP-D3(BJ)": 0.79, "CCSD(T)": 1.11}, "agreement": "They agree on its sign, and span 1.11 eV (84% of ωB97M-V's).", "of_which_eV": {"zero-point": -0.09, "spin–orbit": 0.0}, "dissociation_energy_of_Fe(CO)(NO)⁻_into_these_in_ωB97M-V_eV": 2.55}, {"dissociative attachment": "e⁻ + Fe(CO)(NO) → Fe(CO) + NO⁻", "eV": {"ωB97M-V": 2.18, "PBE0-D3(BJ)": 2.11, "r²SCAN-D4": 2.5, "B2GP-PLYP-D3(BJ)": 1.45, "CCSD(T)": 2.3}, "agreement": "They agree on its sign, and span 1.05 eV (48% of ωB97M-V's).", "of_which_eV": {"zero-point": -0.12, "spin–orbit": 0.0}, "dissociation_energy_of_Fe(CO)(NO)⁻_into_these_in_ωB97M-V_eV": 3.41}, {"ion pair": "e⁻ + Fe(CO)(NO) → Fe(CO)⁺ + NO⁻ + e⁻", "eV": {"ωB97M-V": 8.48, "PBE0-D3(BJ)": 8.82, "r²SCAN-D4": 9.55, "B2GP-PLYP-D3(BJ)": 8.05, "CCSD(T)": 9.0}, "agreement": "They agree on its sign, and span 1.50 eV (18% of ωB97M-V's).", "of_which_eV": {"zero-point": -0.1, "spin–orbit": 0.0}}]}], "notes": ["In ωB97M-V the lowest dissociative ionisation here is e⁻ + Fe(CO)(NO) → Fe(NO)⁺ + CO + 2 e⁻, at 8.47 eV. Another is lower in B2GP-PLYP-D3(BJ).", "In ωB97M-V the lowest dissociative attachment here is e⁻ + Fe(CO)(NO) → Fe(NO)⁻ + CO, at -0.04 eV. It's the lowest in the other methods too."]}, "structures": [{"species": "Fe(CO)(NO)", "spin": "doublet", "⟨S²⟩_in_ωB97M-V": 2.26, "starts_relaxed": {"by the learned potential": 32, "by DFT": 5}, "in_ωB97X-D3(BJ)": {"parts": [{"part": "Fe", "count": 1, "Hirshfeld_charge_e": 0.28, "Hirshfeld_spin": 2.54}, {"part": "CO", "count": 1, "distances_Å": {"Fe–C": 1.837}, "Hirshfeld_charge_e": -0.04, "Hirshfeld_spin": -0.14}, {"part": "NO", "count": 1, "distances_Å": {"Fe–N": 1.743}, "Hirshfeld_charge_e": -0.24, "Hirshfeld_spin": -1.4}], "angles_degrees": {"C–Fe–N": [136]}, "zero_point_energy_eV": 0.392, "harmonic_wavenumbers_cm⁻¹": "66 256 287 344 427 489 509 1838 2113", "atoms_Å": "Fe 0.000 0.000 0.000; C 1.601 0.523 0.733; O 2.552 0.950 1.195; N -1.510 0.769 -0.406; O -2.482 1.406 -0.636"}}, {"species": "Fe(CO)(NO)⁺", "spin": "triplet", "⟨S²⟩_in_ωB97M-V": 2.93, "spins_relaxed": ["singlet", "triplet", "quintet"], "electronic_energies_of_other_low_spins_over_this_one_eV": {"quintet": {"ωB97M-V": 0.34, "PBE0-D3(BJ)": 0.32, "r²SCAN-D4": 0.51, "B2GP-PLYP-D3(BJ)": -0.29}}, "starts_relaxed": {"by the learned potential": 36, "by DFT": 13}, "in_ωB97X-D3(BJ)": {"parts": [{"part": "Fe", "count": 1, "Hirshfeld_charge_e": 0.58, "Hirshfeld_spin": 2.95}, {"part": "CO", "count": 1, "distances_Å": {"Fe–C": 2.072}, "Hirshfeld_charge_e": 0.28, "Hirshfeld_spin": 0.04}, {"part": "NO", "count": 1, "distances_Å": {"Fe–N": 1.754}, "Hirshfeld_charge_e": 0.14, "Hirshfeld_spin": -0.98}], "angles_degrees": {"C–Fe–N": [157]}, "zero_point_energy_eV": 0.38, "harmonic_wavenumbers_cm⁻¹": "52 233 262 273 302 328 422 1926 2334", "atoms_Å": "Fe 0.000 0.000 0.000; C 1.912 0.210 0.772; O 2.930 0.375 1.193; N -1.593 0.507 -0.533; O -2.618 0.870 -0.872"}}, {"species": "Fe(CO)(NO)⁻", "spin": "singlet", "⟨S²⟩_in_ωB97M-V": 2.52, "spins_relaxed": ["singlet", "triplet"], "electronic_energies_of_other_low_spins_over_this_one_eV": {"triplet": {"ωB97M-V": 0.46, "PBE0-D3(BJ)": 0.35, "r²SCAN-D4": 0.17, "B2GP-PLYP-D3(BJ)": 0.37, "note": "This is a mixture of spins (⟨S²⟩ is 3.38 in ωB97M-V), so the pure triplet's gap may differ much."}}, "starts_relaxed": {"by the learned potential": 32, "by DFT": 13}, "in_ωB97X-D3(BJ)": {"parts": [{"part": "Fe", "count": 1, "Hirshfeld_charge_e": -0.1, "Hirshfeld_spin": 2.27}, {"part": "CO", "count": 1, "distances_Å": {"Fe–C": 1.741}, "Hirshfeld_charge_e": -0.46, "Hirshfeld_spin": -0.67}, {"part": "NO", "count": 1, "distances_Å": {"Fe–N": 1.811}, "Hirshfeld_charge_e": -0.45, "Hirshfeld_spin": -1.6}], "angles_degrees": {"C–Fe–N": [180]}, "zero_point_energy_eV": 0.374, "harmonic_wavenumbers_cm⁻¹": "43 47 224 226 406 449 451 570 1724 1890", "atoms_Å": "Fe 0.000 0.000 0.000; C 1.627 -0.142 0.602; O 2.731 -0.237 1.012; N -1.693 0.149 -0.624; O -2.824 0.248 -1.042"}}], "notes_on_the_results": {"doubts": ["ωB97M-V is 0.52 eV from CCSD(T) for e⁻ + Fe(CO)(NO) → Fe(CO)⁺ + NO⁻ + e⁻ (and over 0.35 eV for 1 more threshold), so the main value is unsure.", "CCSD(T) is unsure, since its triples move it by 0.66 eV for e⁻ + Fe(CO)(NO) → Fe(CO)⁺ + NO + 2 e⁻ (and over 0.6 eV for 3 more thresholds).", "The double hybrid lies 0.79 eV outside the other functionals' range for e⁻ + Fe(CO)(NO) → Fe(CO) + NO⁺ + 2 e⁻ (and over 0.6 eV for 2 more thresholds). Either side may be wrong, as where one determinant describes a species badly.", "In ωB97M-V, Fe(CO)(NO) is a mixture of spins (⟨S²⟩ is 2.26, against 0.75 for a pure doublet), and no energy is corrected for that.", "The methods disagree on the spin of Fe(CO)(NO)⁺: the quintet is lower in B2GP-PLYP-D3(BJ), by up to 0.29 eV. The relaxed Fe(CO)(NO)⁺ is taken as the triplet in every method.", "In ωB97M-V, Fe(CO)(NO)⁺ is a mixture of spins (⟨S²⟩ is 2.93, against 2.00 for a pure triplet), and no energy is corrected for that.", "In ωB97M-V, Fe(CO)(NO)⁻ is a mixture of spins (⟨S²⟩ is 2.52, against 0.00 for a pure singlet), and no energy is corrected for that.", "The methods disagree on the spin of Fe(NO): the doublet is lower in ωB97M-V, by up to 0.10 eV. The relaxed Fe(NO) is taken as the quartet in every method.", "In ωB97M-V, Fe(NO) is a mixture of spins (⟨S²⟩ is 5.19, against 3.75 for a pure quartet), and no energy is corrected for that.", "In ωB97M-V, Fe(NO)⁺ is a mixture of spins (⟨S²⟩ is 2.98, against 2.00 for a pure triplet), and no energy is corrected for that.", "In ωB97M-V, Fe(NO)⁻ is a mixture of spins (⟨S²⟩ is 3.65, against 2.00 for a pure triplet), and no energy is corrected for that.", "The methods disagree on the spin of Fe(CO): the triplet is lower in ωB97M-V, by up to 0.18 eV. The relaxed Fe(CO) is taken as the quintet in every method.", "The methods disagree on the spin of Fe(CO): in CCSD(T) the triplet, at the anion's structure, is 0.06 eV below the relaxed quintet that is given, in electronic energy.", "In ωB97M-V, Fe(CO)⁻ is a mixture of spins (⟨S²⟩ is 4.17, against 3.75 for a pure quartet), and no energy is corrected for that.", "In ωB97M-V, Fe(CO)(NO)⁺ at the neutral's structure is a mixture of spins (⟨S²⟩ is 2.89, against 2.00 for a pure triplet), and no energy is corrected for that.", "In B2GP-PLYP-D3(BJ), Fe(CO)(NO)⁺ at the neutral's structure slid away from the electronic state that it started in.", "In ωB97M-V, Fe(CO)(NO)⁻ at the neutral's structure is a mixture of spins (⟨S²⟩ is 2.32, against 0.00 for a pure singlet), and no energy is corrected for that.", "In ωB97M-V, Fe(CO)(NO) at the anion's structure is a mixture of spins (⟨S²⟩ is 2.63, against 0.75 for a pure doublet), and no energy is corrected for that.", "In PBE0-D3(BJ), Fe(CO)(NO) at the anion's structure slid away from the electronic state that it started in."]}, "run_times": ["search over shapes, conformers and spins, with the learned potential OrbMol-v2, 3 runs (3 to 5 atoms): 14 to 19 s each on 4 vCPUs (AMD EPYC).", "ωB97X-D3(BJ) relaxations of a neutral species, with its vibrations, and its single points in four functionals and with spin–orbit coupling, and its ions at that structure, its Hartree–Fock orbitals and its dipole in small fields, in PySCF, 5 runs (2 to 5 atoms): 21 to 1,225 s each on 4 vCPUs (AMD EPYC).", "CCSD(T) in a quadruple-zeta basis, in PySCF, 6 runs (5 atoms): 493 to 1,021 s each on 16 vCPUs (AMD EPYC, Intel Xeon).", "search over the ions' shapes, conformers and spins, with the learned potential OrbMol-v2, 3 runs (3 to 5 atoms): 17 to 30 s each on 4 vCPUs (AMD EPYC).", "ωB97X-D3(BJ) relaxations of a cation, with its vibrations, and its single points in four functionals and with spin–orbit coupling, in PySCF, 5 runs (2 to 5 atoms): 20 to 1,175 s each on 4 vCPUs (AMD EPYC, Intel Xeon).", "ωB97X-D3(BJ) relaxations of an anion, with its vibrations, and its single points in four functionals and with spin–orbit coupling, in PySCF, 4 runs (2 to 5 atoms): 55 to 1,328 s each on 4 vCPUs (AMD EPYC, Intel Xeon).", "CCSD(T) in a quadruple-zeta basis, in PySCF, 9 runs (3 atoms): 129 to 421 s each on 8 vCPUs (AMD EPYC).", "CCSD(T) in a quadruple-zeta basis, in PySCF, 5 runs (2 atoms): 7 to 22 s each on 4 vCPUs (AMD EPYC).", "ωB97X-D3(BJ) relaxations of an anion, in PySCF (2 atoms): 14 s on 4 vCPUs (AMD EPYC).", "a repeat of two charges' ωB97M-V single points, for the orbital between them, in PySCF, 2 runs (5 atoms): 107 to 139 s each on 4 vCPUs (Intel Xeon)."]}